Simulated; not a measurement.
{"material": "A monolayer of Al₂S₂Se (S–Al–S–Al–Se from the bottom), of α-In₂Se₃'s type", "series": ["Monolayers of α-In₂Se₃'s type, with S–X–S–X–Se from the bottom: the element X changes", "Monolayers of α-In₂Se₃'s type, with S–Al–S–Al–X from the bottom: the element X changes", "Monolayers of α-In₂Se₃'s type, with X–Al–S–Al–Se from the bottom: the element X changes", "Monolayers of α-In₂Se₃'s type, with S–Al–X–Al–Se from the bottom: the element X changes"], "method": "Plane-wave PAW DFT in VASP, with static nuclei and a dipole correction, for a free-standing layer. It's relaxed in r²SCAN+rVV10 at 500 eV and 9×9 k-points, and everything is relaxed again in each of r²SCAN, PBEsol and LDA. In LDA, in which some of its forms have small gaps, the energies of its path and forms are instead from single points on those structures, with 18×18 k-points. The polar form's lattice is relaxed. HSE06 gives single points on the r²SCAN+rVV10 structures, at 350 eV and 9×9 k-points. Levels are generalised Kohn–Sham ones, on the mesh and the lines of symmetry, or for HSE06 on its mesh and at the main method's edges and valleys. Spin–orbit coupling is left out unless it's named, and starts with spin were tried in r²SCAN+rVV10. The layer's type of structure is assumed, and it may never have been made in that form. The polar form is tested by shaking it and relaxing it again without symmetry, in one cell. A reversal is the same in every cell, on the polar form's lattice. Its path is a climbing-image elastic band without symmetry, by way of the lowest of several forms that lie midway between the polarities. Any other of those that lies under that band's top gets a band too, and the lowest top, to within 1%, is the barrier. It's tested for a lower way beside it, by its curvatures or, if it's a midway form, by a shake. HSE06's barrier is only the highest of its energies at the summits and wells of r²SCAN+rVV10's path, and not its own saddle's. Real layers switch by nuclei and moving walls, so the barrier gives no coercive field or Curie temperature. The FFT grids are set by hand, so that compared runs share them, and VASP warns wherever one is under its accurate size.", "definitions": "The cell is hexagonal, with 5 atoms. In the polar form the planes are stacked as AbBcA from the bottom, so that the lower metal is fourfold and the upper one sixfold, and reversal swaps those. The polar shift is the middle anion's height over the metals' mean. A metal counts as sixfold if its second distance to that anion is under 1.38 times its first, unless both metals' are over 1.3 times and they have slid over 0.3 of the lattice constant from the stacking AbCaB. The potential's step is the electrostatic potential in the vacuum above less that below, and so is positive where the dipole points up. An electron's vacuum level is that much higher below than above. The polarisation is the dipole per area, which is ε₀ times the step. The barrier is the top of the path over the polar form, with that form's lattice held.", "known_errors": ["Against measurements, r²SCAN+rVV10's mean absolute error, as a share of their mean, is 0.4% for lattice constants (16 values; 8% in changes between like cases, with 15 of 16 the right way; mark met); 21% for polar displacements in the types of NbOI₂ and CuInP₂S₆ (8 values, mostly too low; 33% in changes between like cases, with 5 of 5 the right way; mark missed); 5% for the metals' pairing in NbOI₂'s type (3 values, mostly too high; 16% in changes between like cases, with 3 of 3 the right way; mark met); and it's right on whether one cell is polar, antipolar or centred for 17 of 17 compounds (mark met). The marks are our own, and were set beforehand. Nearly all those measurements are of bulk crystals, and some at room temperature. They don't include the lattices of SnS, SnSe, GeS or GeSe, on which the methods differ far more.", "Polarisations and barriers weren't checked against measurements. In an early sample of these monolayers, r²SCAN+rVV10's barriers differ from the RPA's by 4.6% (4 cases, mostly above, and 8% at worst). A barrier depends steeply on the lattice. Repeats with other shakes and four times the search found no lower form, and moved the relaxed barriers by up to 0.2 meV a cell in SnS, GeSe and In₂Se₃, and 2.5 meV (0.9%) in CuInP₂S₆.", "In an early sample, Quantum ESPRESSO differs from VASP by 0.1% (2 cases, mostly below, and 0.8% at worst) in the polarisation, and 3.0% (2 cases, and 47% at worst) in the barrier. Each such percentage is the sum of the differences' sizes over the sum of the values'. A later case can differ by more than the sample's worst.", "Band edges and gaps weren't checked against measurements. These methods' gaps, HSE06's included, are usually under a free layer's quasiparticle gap."], "verdict": {"r²SCAN+rVV10": "The polar form is a local minimum.", "r²SCAN": "The polar form is a local minimum.", "PBEsol": "The polar form is a local minimum.", "LDA": "The polar form is a local minimum.", "methods_agree_on_whether_it_has_a_stable_polar_form": "yes"}, "form_relaxed_from_a_polar_start": {"r²SCAN+rVV10": {"lattice_A": [3.628], "thickness_A": 5.89, "polar_shift_A": 0.336}, "r²SCAN": {"lattice_A": [3.639], "thickness_A": 5.89, "polar_shift_A": 0.335}, "PBEsol": {"lattice_A": [3.618], "thickness_A": 5.92, "polar_shift_A": 0.353}, "LDA": {"lattice_A": [3.592], "thickness_A": 5.89, "polar_shift_A": 0.353}, "r²SCAN+rVV10_bonds_A": ["Al: 1 S at 2.17, 3 S at 2.31", "Al: 3 Se at 2.44, 3 S at 2.57"], "polarisation_pC_per_m": {"r²SCAN+rVV10": -19.27, "r²SCAN": -19.16, "PBEsol": -17.37, "LDA": -17.77, "HSE06": -19.39}, "potential's_step_V": {"r²SCAN+rVV10": -2.176, "r²SCAN": -2.164, "PBEsol": -1.962, "LDA": -2.007, "HSE06": -2.19}, "gap_eV": {"r²SCAN+rVV10": 1.495, "r²SCAN": 1.557, "PBEsol": 1.02, "PBEsol with spin–orbit coupling": 0.891, "LDA": 0.942, "HSE06": 1.91}, "valence_and_conduction_edges_against_the_vacuum_above_eV": {"r²SCAN+rVV10": [-6.615, -5.12], "r²SCAN": [-6.64, -5.083], "PBEsol": [-6.197, -5.177], "PBEsol with spin–orbit coupling": [-6.065, -5.174], "LDA": [-6.361, -5.419], "HSE06": [-6.888, -4.978]}, "their_places": {"r²SCAN+rVV10": ["Γ", "M"], "PBEsol with spin–orbit coupling": ["Γ", "M"], "HSE06": ["Γ", "M"]}}, "reversed_form_on_the_same_lattice": {"energy_meV_per_cell": {"r²SCAN+rVV10": 58.6, "r²SCAN": 57.3, "PBEsol": 56.9, "LDA": 57.6, "HSE06": 58.2}, "potential's_step_V": {"r²SCAN+rVV10": 2.267, "r²SCAN": 2.253, "PBEsol": 2.163, "LDA": 2.177, "HSE06": 2.301}, "r²SCAN+rVV10_bonds_A": ["Al: 3 S at 2.35, 3 S at 2.58", "Al: 1 S at 2.17, 3 Se at 2.40"], "gap_eV": {"r²SCAN+rVV10": 2.817, "r²SCAN": 2.834, "PBEsol": 2.294, "PBEsol with spin–orbit coupling": 2.291, "LDA": 2.243, "HSE06": 3.276}, "valence_and_conduction_edges_against_the_vacuum_above_eV": {"r²SCAN+rVV10": [-5.477, -2.66], "r²SCAN": [-5.462, -2.628], "PBEsol": [-5.194, -2.899], "PBEsol with spin–orbit coupling": [-5.19, -2.899], "LDA": [-5.341, -3.098], "HSE06": [-5.797, -2.521]}, "their_places": {"r²SCAN+rVV10": ["K", "M"], "PBEsol with spin–orbit coupling": ["0.23 of the way from Γ to M", "M"], "HSE06": ["0.24 of the way from Γ to M", "M"]}}, "other_forms'_energies_on_that_lattice_meV_per_cell": {"with sixfold metals and the middle anion centred (AbCaB)": {"r²SCAN+rVV10": 379.06, "r²SCAN": 422.68, "PBEsol": 208.21, "LDA": 198.52, "HSE06": 383.14}, "polar, but stacked as AbBaC": {"r²SCAN+rVV10": 4.45, "r²SCAN": 4.47, "PBEsol": 5.56, "LDA": 5.64}, "with sixfold metals and the middle anion off-centre": {"PBEsol": 90.66, "LDA": 84.46}}, "other_forms'_energies_on_their_own_lattices_meV_per_cell": {"with sixfold metals and the middle anion centred (AbCaB)": {"r²SCAN+rVV10": 303.89, "r²SCAN": 345.15, "PBEsol": 136.71, "LDA": 129.27}, "with sixfold metals and the middle anion off-centre": {"r²SCAN+rVV10": 163.81, "r²SCAN": 191.19, "PBEsol": 54.53, "LDA": 47.66}, "polar, but stacked as AbBaC": {"r²SCAN+rVV10": 4.46, "r²SCAN": 4.48, "PBEsol": 5.57, "LDA": 5.64}, "with the polarity reversed": {"r²SCAN+rVV10": 58.6, "r²SCAN": 57.25, "PBEsol": 56.87, "LDA": 57.5}}, "reversal_with_the_lattice_held": {"barrier_meV_per_cell": {"r²SCAN+rVV10": 217.13, "r²SCAN": 241.48, "PBEsol": 128.85, "LDA": 127.56, "HSE06": 208.68}, "barrier_back_from_the_reversed_form_meV_per_cell": {"r²SCAN+rVV10": 158.49, "r²SCAN": 184.17, "PBEsol": 71.94, "LDA": 70.01}, "methods_agree_that_the_top_is_above_the_polar_form": "yes", "route": {"r²SCAN+rVV10": "Relaxed along its whole length. On part of it both metals are sixfold.", "r²SCAN": "Relaxed along its whole length. On part of it both metals are sixfold.", "PBEsol": "Relaxed along its whole length. On part of it both metals are sixfold.", "LDA": "Relaxed along its whole length. On part of it both metals are sixfold."}, "r²SCAN+rVV10_path": {"distance_over_all_atoms_A": [0.0, 0.33, 0.66, 1.0, 1.34, 1.67, 2.02, 2.36, 2.72, 3.07, 3.43, 3.77, 4.1, 4.45], "energy_meV_per_cell": [0.0, 12.4, 42.0, 80.8, 121.0, 156.3, 189.0, 217.1, 200.4, 174.1, 138.6, 100.8, 71.3, 58.6], "polar_shift_A": [0.34, 0.33, 0.3, 0.27, 0.21, 0.15, 0.07, -0.02, -0.11, -0.19, -0.25, -0.29, -0.32, -0.33], "potential's_step_V": [-2.18, -2.14, -2.0, -1.78, -1.48, -1.1, -0.56, 0.28, 0.96, 1.46, 1.82, 2.06, 2.21, 2.27], "bonds_at_the_top_A": ["Al: 1 S at 2.29, 1 S at 2.36, 1 S at 2.38, 1 S at 2.39, 1 S at 2.74, 1 S at 3.08", "Al: 1 S at 2.33, 1 Se at 2.39, 1 Se at 2.43, 1 Se at 2.44, 1 S at 2.87, 1 S at 3.14"], "largest_force_left_at_the_top_eV_per_A": 0.012}}, "other_forms_in_larger_cells": {"search": "The learned potential PET-MAD relaxed 96 shaken starts in cells of 1×1, 2×1, 1×2, 3×1 and 2×2, on the polar form's lattice. r²SCAN+rVV10 then roughly relaxed its lowest other forms, which can lead back to one that is listed above.", "r²SCAN+rVV10": [{"cell": "1×1", "energy_over_the_polar_form_meV_per_cell": 4.0, "space_group_within_0.1_A": "P3m1", "size_of_its_step_V": 2.15, "thickness_A": 5.9}]}, "r²SCAN+rVV10_structure_relaxed_from_a_polar_start": {"cell_A": [[3.1418, -1.8139, 0.0], [3.1418, 1.8139, 0.0], [0.0, 0.0, 20.0]], "fractional_positions": {"S": "0.0000 0.0000 0.3527; 0.3333 0.3333 0.5101", "Al": "0.3333 0.3333 0.4017; 0.6667 0.6667 0.5849", "Se": "0.0000 0.0000 0.6473"}}, "run_times": ["r²SCAN+rVV10 relaxation in VASP, 12 runs (5 atoms): 77 to 1,608 s each on 8 vCPUs (AMD EPYC, Intel Xeon).", "r²SCAN+rVV10 single point and bands in VASP, 2 runs (5 atoms): 88 to 96 s each on 8 vCPUs (Intel Xeon).", "r²SCAN+rVV10 relaxation in VASP, 9 runs (5 atoms): 124 to 1,820 s each on 16 vCPUs (AMD EPYC, Intel Xeon).", "r²SCAN+rVV10 elastic band in VASP (5 atoms): 1,839 s on 32 vCPUs (AMD EPYC).", "r²SCAN relaxation in VASP, 10 runs (5 atoms): 87 to 809 s each on 8 vCPUs (AMD EPYC, Intel Xeon).", "r²SCAN single point and bands in VASP, 2 runs (5 atoms): 53 to 104 s each on 8 vCPUs (AMD EPYC).", "r²SCAN relaxation in VASP, 8 runs (5 atoms): 217 to 1,490 s each on 16 vCPUs (AMD EPYC, Intel Xeon).", "r²SCAN elastic band in VASP (5 atoms): 1,064 s on 32 vCPUs (AMD EPYC).", "PBEsol relaxation in VASP, 18 runs (5 atoms): 25 to 1,390 s each on 8 vCPUs (AMD EPYC, Intel Xeon).", "PBEsol single point and bands in VASP, 2 runs (5 atoms): 28 to 57 s each on 8 vCPUs (AMD EPYC, Intel Xeon).", "PBEsol single point and bands with spin–orbit coupling in VASP, 2 runs (5 atoms): 112 to 114 s each on 16 vCPUs (AMD EPYC, Intel Xeon).", "PBEsol elastic band in VASP (5 atoms): 457 s on 32 vCPUs (AMD EPYC).", "LDA relaxation in VASP, 18 runs (5 atoms): 35 to 651 s each on 8 vCPUs (AMD EPYC, Intel Xeon).", "LDA single point and bands in VASP, 2 runs (5 atoms): 36 to 59 s each on 8 vCPUs (AMD EPYC).", "LDA elastic band in VASP (5 atoms): 493 s on 32 vCPUs (AMD EPYC).", "LDA single points in VASP, 8 runs (5 atoms): 18 to 20 s each on 8 vCPUs (Intel Xeon).", "LDA single points in VASP, 20 runs (5 atoms): 41 to 204 s each on 16 vCPUs (AMD EPYC, Intel Xeon).", "HSE06 single point in VASP, 4 runs (5 atoms): 325 to 1,023 s each on 32 vCPUs (AMD EPYC).", "r²SCAN+rVV10 single points with spin in VASP (5 atoms): 308 s on 16 vCPUs (AMD EPYC).", "r²SCAN+rVV10 single points with spin in VASP (5 atoms): 192 s on 8 vCPUs (AMD EPYC).", "a search for other forms with the learned potential PET-MAD (20 atoms): 100 s on 16 vCPUs (Intel Xeon).", "r²SCAN+rVV10 single points in VASP (5 atoms): 27 s on 8 vCPUs (AMD EPYC)."]}